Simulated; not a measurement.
{"series": "Wurtzites with 4 Y on cation sites, in a cell of 48 formula units, as a film at -2% strain", "what_changes": "the host", "about": "These values are gathered from the members' own records, and the series may have further members that aren't given here. A pair of members is compared in the methods that have both. The methods disagree on it if two put it in opposite orders, each by more than any stated margin, and it's otherwise too close to tell if one is within that margin. Signs are counted likewise. A percentage is null where the mean size is within the margin. Agreement between methods doesn't show that they're right.", "quantities": [{"quantity": "the wurtzite phase's gap, in eV", "methods_and_checks": ["DFT, from structures that the learned potential PET-MAD proposed. Each semilocal functional has its own relaxations, and any other method is a single point on those of r²SCAN+rVV10. A film is a bulk cell, strained from its own composition's stress-free wurtzite phase. The gap counts a defect's level. The nearest checks against measurements follow. The HSE06 gap, against AlScN, AlBN, AlYN and ZnMgO films: 12% off on 13 values (mark 10%); the changes are 39% off; 7 of 8 go the right way. This missed our marks."], "members": [{"member": "AlN", "r²SCAN+rVV10": 4.31, "r²SCAN": 4.33, "PBEsol": 3.62, "LDA": 3.83, "HSE06": 5.1}, {"member": "GaN", "r²SCAN+rVV10": 2.45, "r²SCAN": 2.45, "PBEsol": 1.98, "LDA": 2.2, "HSE06": 3.33}, {"member": "Al0.75Sc0.25N", "r²SCAN+rVV10": 3.72, "r²SCAN": 3.75, "PBEsol": 3.29, "LDA": 3.25, "HSE06": 4.63}, {"member": "Al0.67Sc0.33N", "r²SCAN+rVV10": 3.52, "r²SCAN": 3.55, "PBEsol": 3.09, "LDA": 3.08, "HSE06": 4.39}], "agreement": {"margin": 0.03, "all methods": {"on_each_member's_sign": {"agree": 4, "disagree": 0}, "on_each_pair's_order": {"agree": 6, "disagree": 0}}, "r²SCAN against r²SCAN+rVV10": {"on_each_member's_sign": {"agree": 4, "disagree": 0}, "on_each_pair's_order": {"agree": 6, "disagree": 0}, "mean_difference": 0.02, "mean_absolute_difference_as_percent_of_the_mean_size": 0.6, "mean_absolute_difference_in_changes_between_members_as_percent_of_their_mean_size": 1.7}, "PBEsol against r²SCAN+rVV10": {"on_each_member's_sign": {"agree": 4, "disagree": 0}, "on_each_pair's_order": {"agree": 6, "disagree": 0}, "mean_difference": -0.505, "mean_absolute_difference_as_percent_of_the_mean_size": 14.4, "mean_absolute_difference_in_changes_between_members_as_percent_of_their_mean_size": 14.2}, "LDA against r²SCAN+rVV10": {"on_each_member's_sign": {"agree": 4, "disagree": 0}, "on_each_pair's_order": {"agree": 6, "disagree": 0}, "mean_difference": -0.41, "mean_absolute_difference_as_percent_of_the_mean_size": 11.7, "mean_absolute_difference_in_changes_between_members_as_percent_of_their_mean_size": 12.5}, "HSE06 against r²SCAN+rVV10": {"on_each_member's_sign": {"agree": 4, "disagree": 0}, "on_each_pair's_order": {"agree": 6, "disagree": 0}, "mean_difference": 0.862, "mean_absolute_difference_as_percent_of_the_mean_size": 24.6, "mean_absolute_difference_in_changes_between_members_as_percent_of_their_mean_size": 6.4}}}, {"quantity": "the barrier to uniform reversal by the layered hexagonal structure, in meV per formula unit", "methods_and_checks": ["DFT, from structures that the learned potential PET-MAD proposed. Each semilocal functional has its own relaxations, and any other method is a single point on those of r²SCAN+rVV10. A film is a bulk cell, strained from its own composition's stress-free wurtzite phase. A barrier is its top over the starting state, so it leaves out the larger climb from any lower structure on the way. Barriers have no measured values. The nearest checks against measurements follow, for r²SCAN+rVV10. The steepest slope of a uniform reversal's energy against its polarisation, in stress-free cells, against alloy films' coercive fields: 4.0 times as large on 9 values (mark 50%). This missed our marks. In clamped AlScN it's 6 times. Films switch by nuclei and moving walls. That slope's relative changes, against those of coercive fields: the changes are 39% off; 12 of 14 go the right way. This met our marks."], "members": [{"member": "AlN", "r²SCAN+rVV10": 567.6, "r²SCAN": 567.0, "PBEsol": 524.8, "LDA": 540.8, "HSE06": 558.3}, {"member": "GaN", "r²SCAN+rVV10": 594.6, "r²SCAN": 572.6, "PBEsol": 560.9, "LDA": 593.8, "HSE06": 579.3}, {"member": "Al0.75Sc0.25N", "r²SCAN+rVV10": 419.7, "r²SCAN": 425.6, "PBEsol": 371.2, "LDA": 374.8, "HSE06": 412.7}, {"member": "Al0.67Sc0.33N", "r²SCAN+rVV10": 349.7, "r²SCAN": 367.2, "PBEsol": 288.0, "LDA": 276.0, "HSE06": 354.6}], "agreement": {"margin": 2.0, "all methods": {"on_each_member's_sign": {"agree": 4, "disagree": 0}, "on_each_pair's_order": {"agree": 6, "disagree": 0}}, "r²SCAN against r²SCAN+rVV10": {"on_each_member's_sign": {"agree": 4, "disagree": 0}, "on_each_pair's_order": {"agree": 6, "disagree": 0}, "mean_difference": 0.2, "mean_absolute_difference_as_percent_of_the_mean_size": 2.4, "mean_absolute_difference_in_changes_between_members_as_percent_of_their_mean_size": 14.2}, "PBEsol against r²SCAN+rVV10": {"on_each_member's_sign": {"agree": 4, "disagree": 0}, "on_each_pair's_order": {"agree": 6, "disagree": 0}, "mean_difference": -46.7, "mean_absolute_difference_as_percent_of_the_mean_size": 9.7, "mean_absolute_difference_in_changes_between_members_as_percent_of_their_mean_size": 10.2}, "LDA against r²SCAN+rVV10": {"on_each_member's_sign": {"agree": 4, "disagree": 0}, "on_each_pair's_order": {"agree": 6, "disagree": 0}, "mean_difference": -36.6, "mean_absolute_difference_as_percent_of_the_mean_size": 7.6, "mean_absolute_difference_in_changes_between_members_as_percent_of_their_mean_size": 26.8}, "HSE06 against r²SCAN+rVV10": {"on_each_member's_sign": {"agree": 4, "disagree": 0}, "on_each_pair's_order": {"agree": 6, "disagree": 0}, "mean_difference": -6.68, "mean_absolute_difference_as_percent_of_the_mean_size": 1.9, "mean_absolute_difference_in_changes_between_members_as_percent_of_their_mean_size": 7.1}}}, {"quantity": "the barrier on the lowest free path found, in meV per formula unit", "methods_and_checks": ["DFT, from structures that the learned potential PET-MAD proposed. Each semilocal functional has its own relaxations, and any other method is a single point on those of r²SCAN+rVV10. A film is a bulk cell, strained from its own composition's stress-free wurtzite phase. A barrier is its top over the starting state, so it leaves out the larger climb from any lower structure on the way. On a free path the rows of atoms needn't reverse in step, so its barrier depends on the cell's size. The main method is r²SCAN+rVV10. The other methods have only the saddle that is highest in the main one. Barriers have no measured values. The nearest checks against measurements follow, for r²SCAN+rVV10. The steepest slope of a uniform reversal's energy against its polarisation, in stress-free cells, against alloy films' coercive fields: 4.0 times as large on 9 values (mark 50%). This missed our marks. In clamped AlScN it's 6 times. Films switch by nuclei and moving walls. That slope's relative changes, against those of coercive fields: the changes are 39% off; 12 of 14 go the right way. This met our marks."], "members": [{"member": "AlN", "r²SCAN+rVV10": 73.2, "r²SCAN": 68.6, "PBEsol": 73.8, "LDA": 77.2, "HSE06": 69.6}, {"member": "GaN", "r²SCAN+rVV10": 107.7, "r²SCAN": 100.4, "PBEsol": 101.1, "LDA": 109.1, "HSE06": 97.1}, {"member": "Al0.75Sc0.25N", "r²SCAN+rVV10": 69.0, "r²SCAN": 65.1, "PBEsol": 67.9, "LDA": 71.3, "HSE06": 64.9}, {"member": "Al0.67Sc0.33N", "r²SCAN+rVV10": 73.7, "r²SCAN": 69.5, "PBEsol": 70.2, "LDA": 74.6, "HSE06": 67.4}], "agreement": {"margin": 2.0, "all methods": {"on_each_member's_sign": {"agree": 4, "disagree": 0}, "on_each_pair's_order": {"agree": 5, "disagree": 0, "too_close_to_tell": 1}}, "r²SCAN against r²SCAN+rVV10": {"on_each_member's_sign": {"agree": 4, "disagree": 0}, "on_each_pair's_order": {"agree": 5, "disagree": 0, "too_close_to_tell": 1}, "mean_difference": -5.0, "mean_absolute_difference_as_percent_of_the_mean_size": 6.2, "mean_absolute_difference_in_changes_between_members_as_percent_of_their_mean_size": 9.1}, "PBEsol against r²SCAN+rVV10": {"on_each_member's_sign": {"agree": 4, "disagree": 0}, "on_each_pair's_order": {"agree": 5, "disagree": 0, "too_close_to_tell": 1}, "mean_difference": -2.65, "mean_absolute_difference_as_percent_of_the_mean_size": 3.6, "mean_absolute_difference_in_changes_between_members_as_percent_of_their_mean_size": 20.6}, "LDA against r²SCAN+rVV10": {"on_each_member's_sign": {"agree": 4, "disagree": 0}, "on_each_pair's_order": {"agree": 5, "disagree": 0, "too_close_to_tell": 1}, "mean_difference": 2.15, "mean_absolute_difference_as_percent_of_the_mean_size": 2.7, "mean_absolute_difference_in_changes_between_members_as_percent_of_their_mean_size": 8.7}, "HSE06 against r²SCAN+rVV10": {"on_each_member's_sign": {"agree": 4, "disagree": 0}, "on_each_pair's_order": {"agree": 5, "disagree": 0, "too_close_to_tell": 1}, "mean_difference": -6.15, "mean_absolute_difference_as_percent_of_the_mean_size": 7.6, "mean_absolute_difference_in_changes_between_members_as_percent_of_their_mean_size": 19.9}}}, {"quantity": "the polarisation that reverses by the layered hexagonal structure, in μC/cm²", "methods_and_checks": ["DFT, from structures that the learned potential PET-MAD proposed. Each semilocal functional has its own relaxations, and any other method is a single point on those of r²SCAN+rVV10. A film is a bulk cell, strained from its own composition's stress-free wurtzite phase. The nearest checks against measurements follow, for r²SCAN+rVV10. The polarisation, against the remanent one of AlScN, AlBN, AlYN, AlGdN, GaScN and ZnMgO films: 7% off on 15 values (mark 10%); the changes are 37% off; 6 of 6 go the right way. This met our marks."], "members": [{"member": "AlN", "r²SCAN+rVV10": 137.2, "r²SCAN": 136.8, "PBEsol": 136.4, "LDA": 138.7}, {"member": "GaN", "r²SCAN+rVV10": 136.2, "r²SCAN": 135.4, "PBEsol": 135.9, "LDA": 138.8}, {"member": "Al0.75Sc0.25N", "r²SCAN+rVV10": 121.1, "r²SCAN": 121.2, "PBEsol": 120.0, "LDA": 121.3}, {"member": "Al0.67Sc0.33N", "r²SCAN+rVV10": 114.8, "r²SCAN": 115.2, "PBEsol": 113.2, "LDA": 113.8}], "agreement": {"margin": 0.3, "all methods": {"on_each_member's_sign": {"agree": 4, "disagree": 0}, "on_each_pair's_order": {"agree": 5, "disagree": 0, "too_close_to_tell": 1}}, "r²SCAN against r²SCAN+rVV10": {"on_each_member's_sign": {"agree": 4, "disagree": 0}, "on_each_pair's_order": {"agree": 6, "disagree": 0}, "mean_difference": -0.175, "mean_absolute_difference_as_percent_of_the_mean_size": 0.3, "mean_absolute_difference_in_changes_between_members_as_percent_of_their_mean_size": 5.0}, "PBEsol against r²SCAN+rVV10": {"on_each_member's_sign": {"agree": 4, "disagree": 0}, "on_each_pair's_order": {"agree": 6, "disagree": 0}, "mean_difference": -0.95, "mean_absolute_difference_as_percent_of_the_mean_size": 0.7, "mean_absolute_difference_in_changes_between_members_as_percent_of_their_mean_size": 5.1}, "LDA against r²SCAN+rVV10": {"on_each_member's_sign": {"agree": 4, "disagree": 0}, "on_each_pair's_order": {"agree": 5, "disagree": 0, "too_close_to_tell": 1}, "mean_difference": 0.825, "mean_absolute_difference_as_percent_of_the_mean_size": 1.0, "mean_absolute_difference_in_changes_between_members_as_percent_of_their_mean_size": 14.7}}}]}